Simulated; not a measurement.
{"formula": "CaLa3S4", "space_group": "Cmmm", "property": "optical response and colour of a metal", "method": {"name": "r²SCAN", "program": "dft", "known_error": "In our tests on 21 metals, its reflectance near 633 nm missed the measured one by 4 percentage points in the median, but by 19 to 28 in copper, TiN and AuAl₂, and in an earlier test by 38 in VN."}, "notes": ["The spectrum is that of independent particles, without local fields or spin–orbit coupling. The free electrons' damping isn't calculated, but taken as 0.1 eV. The transitions between bands are smeared by 0.1 eV, and their lifetimes, which would smooth peaks and dips, are left out.", "A reflectance is a flat surface's at normal incidence, and the colour is that of its mirror reflection in daylight. They and ε are means over polarisations. The film is free-standing and has that mean ε, and the sunlight is AM1.5G. The sphere is far smaller than the wavelength, and a value for a range is a mean over photon energy. The dip is the lowest clear local minimum from 390 to 750 nm, and its place is only rough.", "r²SCAN misplaces the f levels of La, so the transitions from or to them are unreliable.", "The lowest plasmon is taken as the first energy at which ε₁ rises through zero with an ε₂ under 2, or under 5 if that zero is sharp. The strongest peak of energy loss can lie far higher. Over 8 eV ε₁ often grazes zero, so the plasmon can be many eV wide, and another zero could have counted. Its energy hasn't been tested against measurement."], "values": {"unscreened_plasma_energy_of_free_electrons_eV": 4.06, "least_unscreened_plasma_energy_over_polarisations_eV": 3.84, "polarisation_of_plasmon_and_onset": "along c", "lowest_plasmon_eV": 11.63, "interband_onset_eV": null, "reflectance_percent": {"450 nm": 15, "550 nm": 16, "633 nm": 29, "650 nm": 36}, "permittivity_at_633_nm": {"ε1": -0.65, "ε2": 1.9}, "dip_in_reflectance": {"wavelength_nm": 390, "reflectance_percent": 6}, "interband_ε2": {"0.5 eV": 55, "0.75 eV": 12, "1 eV": 3.8, "1.25 eV": 2.1, "1.5 eV": 1.5, "2 eV": 1.8, "3 eV": 1.5, "5 eV": 3.7}, "plasmonic_quality_−ε1/ε2_at_633_nm": 0.33, "colour_CIELAB": {"L*": 50, "a*": 8, "b*": 6, "C*": 10}, "sunlight_absorbed_by_an_opaque_piece_percent": 46, "daylight_through_a_10_nm_film_percent": 76, "width_of_hyperbolic_range_eV": 0.0, "absorption_of_a_small_sphere_in_water_um2_per_um3": {"400 to 700 nm": 28, "700 to 1350 nm": 28}, "mean_interband_ε2_from_800_to_2500_nm": 9.8}, "structure": {"cell": {"a": 8.298, "b": 11.697, "c": 4.114}, "sites": [["Ca", "2a", 0, 0, 0], ["La", "2b", 0.5, 0, 0], ["La", "4f", 0.25, 0.25, 0.5], ["S", "4h", 0.2408, 0, 0.5], ["S", "4i", 0, 0.2446, 0]], "relaxed_in": "r²SCAN", "starting_structure": "a calculated one from the Alexandria database"}, "ground_state": {"method": "r²SCAN", "program": "dft", "energy_above_hull_meV_per_atom": 35, "magnetic_order": "none"}, "notes_on_the_results": {"notes": ["The free electrons' plasma energy is 4.06 eV (3.8 along a, 3.9 along b and 4.4 along c). The plasmon is given for light polarised along c, where the crystal conducts best. That polarisation's ε₁ first rises through zero at 2.08 eV, but with an ε₂ of 2.4 that is too damped to count as a plasmon. With such a loss a zero counts only if its width is under a fifth of its energy, and this one's width is 0.88 eV. The lowest zero that is sharp, or has little loss, is the plasmon at 11.63 eV. By axis, the lowest plasmons are: 2.05 eV along a, none under 8 eV (a zero at 2.03 eV is too damped) along b and none under 8 eV (a zero at 2.08 eV is too damped) along c.", "Up to 8 eV, the mean ε₂ of the transitions between bands has a local peak of 3.0 at 2.5 eV. For light polarised along c, the ε₂ of the transitions between bands is already over 1 at 0.3 eV, the lowest energy that is looked at, so no onset is given. But it falls under 1 higher up. Counting only energies below 5 eV, it stays there longest from 3.20 eV, and that stretch ends at 3.84 eV. A clear window, in which it stays under 1 just above the plasmon, is looked for only where the plasmon lies under 5 eV.", "At 633 nm, depending on the polarisation, it reflects 31% along a, 28% along b and 29% along c, a contrast of 3 points.", "Between 0.5 and 5 eV, a small sphere of it in water absorbs with its most prominent peak at 1.68 eV, where its cross-section for each volume is 109 μm² per μm³ and ε is −3.4 + 1.6i. The sphere's plasmon needs ε₁ near −3.5 and a small ε₂.", "From 7.72 eV to 7.91 eV, ε₁ is negative for one polarisation and positive for another, and that is the widest of several such stretches. But to count as hyperbolic it has to be larger in size than ε₂ in both, and no such range is 0.05 eV wide. Within that stretch it comes nearest at 7.80 eV, where ε is 1.3 + 7.2i along a, −0.09 + 6.5i along b and 1.1 + 6.6i along c."]}, "run_times": {"this_property": ["r²SCAN single point with independent-particle optics (8 atoms, 324 k-points, 132 bands, k·p interpolation between the k-points): 2.2 min on 4 vCPUs (AMD EPYC)."]}}